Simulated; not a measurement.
{"formula": "Ba2U3S8", "space_group": "C2/m", "property": "plasma frequency and Fermi velocity", "method": {"name": "r²SCAN+rVV10", "program": "The DFT code and BoltzTraP2 26.3.1", "known_error": "In our tests on 28 metals, its plasma frequencies missed the measured ones by 13% in the median and were mostly too high, most of all in the magnets Fe and FeSn, at 1.7 and 2.6 times the measured."}, "notes": ["BoltzTraP2 interpolated the bands from 1098 irreducible k-points. The sums over the Fermi surface are at 300 K, without spin–orbit coupling. The plasma frequency is Drude's, unscreened. All electrons are taken to have one mean free path λ, which isn't calculated. Correlations that make electrons heavier are left out.", "In reality an actinide's 5f bands are much changed by spin–orbit coupling and by correlation, which are left out, so these figures are only a rough guide wherever those bands reach the Fermi level.", "These are the figures of the magnetic order that is given, and can change much with that order.", "The remaining notes are on the crystal's structure and ground state.", "A partly filled 5f shell has several states in r²SCAN, and a calculation can end in one that is up to 0.1 eV per atom above the lowest, with another gap and another ranking of the magnetic orders.", "The ground state's moments on uranium are the spins alone, without the orbital moments that spin–orbit coupling brings. The real moments on uranium, and their order, may be quite different, or they may vanish.", "r²SCAN puts the filled 5f levels of uranium too high and the empty ones too low, which can close a gap, and then makes its magnetic order unreliable.", "r²SCAN+rVV10 can give a metal moments that are too large, or that the real one lacks, and can choose the wrong order."], "caution": "Some of these results are doubtful; see the notes after them.", "structure": {"cell": {"a": 14.746, "b": 8.241, "c": 6.979, "beta": 110.07}, "sites": [["Ba", "4i", 0.2755, 0, 0.8395], ["U", "2a", 0, 0, 0], ["U", "4h", 0, 0.2581, 0.5], ["S", "4i", 0.1013, 0, 0.41], ["S", "4i", 0.3877, 0, 0.5348], ["S", "8j", 0.1078, 0.2208, 0.8966]], "relaxed_in": "r²SCAN+rVV10", "starting_structure": "a calculated one from the Alexandria database"}, "values": {"plasma_frequency_eV": 0.39, "rms_fermi_velocity_1e5_m_per_s": 0.85, "resistivity_times_mean_free_path_1e-16_ohm_m2": 308, "lowest_plasma_frequency_eV": 0.04, "highest_plasma_frequency_eV": 0.6, "resistivity_times_mean_free_path_along_best_axis_1e-16_ohm_m2": 140, "resistivity_times_mean_free_path_along_worst_axis_1e-16_ohm_m2": null, "spin_polarisation_of_current_percent": 100}, "ground_state": {"method": "r²SCAN+rVV10", "program": "dft", "energy_above_hull_meV_per_atom": 87, "magnetic_order": "ferromagnetic", "kind_of_order_is_decided_in_this_method": false}, "notes_on_the_results": {"notes": ["The plasma frequency is 0.60 eV along b, 0.31 along c and 0.04 normal to the bc plane, with a root mean square of 0.39.", "The resistivity times λ is 140 × 10⁻¹⁶ Ω m² along b, 393 along c and 26000 normal to the bc plane, with a harmonic mean of 308. A product of over 999 isn't given as a value, since it is only rough, and the k-mesh's noise can make it far too low.", "The mean plasma frequency is 0.39 eV for the majority spin and 0.00 eV for the minority spin, which add in squares. In these sums the two spins have 0.25 and 0.00 states per eV and atom. With one relaxation time, the current's spin polarisation is 100%, in favour of the majority spin.", "A plasma frequency under 0.2 eV may be mostly the k-mesh's noise.", "The remaining notes are on the crystal's structure and ground state.", "The magnetic order is undecided, since the lowest states are too close to rank with confidence."]}, "run_times": {"this_property": ["r²SCAN+rVV10 single point with band energies, 8 runs (13 atoms, 216 k-points, spin-polarised): from 44 s (bands at 320 k-points) to 2.3 min (bands at 549 k-points) on 16 vCPUs, summing to 14 min.", "BoltzTraP2, band interpolation and Boltzmann transport, 4 runs (13 atoms, 5 bands): from 2 s (66 irreducible k-points) to 5 s (1,098 irreducible k-points) on 4 vCPUs (AMD EPYC), summing to 13 s.", "Together these used 3.6 vCPU-hours."]}}